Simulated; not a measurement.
{"formula": "K2InPuF8", "space_group": "I-4m2", "property": "magnetic ground state among collinear orders", "method": {"name": "r²SCAN", "program": "dft", "known_error": "On compounds of Ce, Yb and the actinides in our tests, it told rightly whether a magnet has a net moment or is an antiferromagnet in 29 of 41, and gave moments to 30 of 43 that have no magnetic order."}, "notes": ["The moments are spins alone, and a site's is that within a sphere whose radius is about 0.4 of its atom's shortest bond.", "The values with spin–orbit coupling rest on a further run, with no atom moved and the spins started along c. All the others leave it out. A small change in an actinide's spin doesn't show that the coupling matters little.", "A partly filled 5f shell has several states in r²SCAN, and a calculation can end in one that is up to 0.1 eV per atom above the lowest, with another gap and another ranking of the magnetic orders.", "The moments on plutonium are the spins alone, without the orbital moment, which opposes the spin and is usually as large or larger. The real moments on plutonium, and their order, may be quite different, or they may vanish. With five 5f electrons plutonium's real moment is about 1 μB at most, and with six it is zero, so a larger spin here doesn't mean a larger real moment.", "r²SCAN puts the filled 5f levels of plutonium too high and the empty ones too low, so the real gap may be much wider than r²SCAN's, as it was by 1.5 to 2 eV in our tests of three dioxides.", "With spin–orbit coupling a gap in r²SCAN is usually too narrow, so it needn't be nearer the real one than the gap without."], "caution": "Some of these results are doubtful; see the notes after them.", "values": {"magnetic_order": "ferromagnetic", "kind_of_order_is_decided_in_this_method": false, "net_moment_μB_per_formula_unit": 5.0, "magnetisation_T": 0.32, "site_moments_μB": {"Pu": 4.45}, "with_spin_orbit": {"sizes_of_spin_moments_μB": {"Pu": 4.29}, "net_spin_moment_μB_per_formula_unit": 4.85}, "without_it_on_the_same_k_points": {"sizes_of_spin_moments_μB": {"Pu": 4.45}, "net_spin_moment_μB_per_formula_unit": 5.0}, "list_of_orders_from_another_structure_or_filling": [{"order": "spins opposed in all of the Pu–Pu pairs at 5.79 Å and half at 6.78 Å", "energy_meV_per_magnetic_atom": -231}, {"order": "spins opposed in half of the Pu–Pu pairs at 5.79 Å and half at 6.78 Å", "energy_meV_per_magnetic_atom": -174}, {"order": "spins opposed in none of the Pu–Pu pairs at 5.79 Å and all at 6.78 Å", "energy_meV_per_magnetic_atom": -0.6}, {"order": "parallel spins", "energy_meV_per_magnetic_atom": 0}]}, "structure": {"cell": {"a": 5.804, "c": 10.801}, "sites": [["K", "2a", 0, 0, 0], ["K", "2c", 0, 0.5, 0.25], ["In", "2b", 0, 0, 0.5], ["Pu", "2d", 0, 0.5, 0.75], ["F", "16j", 0.2082, 0.2355, 0.6203]], "relaxed_in": "r²SCAN", "starting_structure": "a calculated one from the Alexandria database"}, "ground_state": {"method": "r²SCAN", "program": "dft", "energy_above_hull_meV_per_atom": 68}, "notes_on_the_results": {"notes": ["By their coarse meshes of k-points, the list's energies can be several meV off.", "The magnetic order is undecided, since the lowest states are too close to rank with confidence. One of them has opposed spins and no net moment, and the values are for another.", "No state is clearly lower than this one, of those found from six collinear starts. The list's distances and energies, per Pu, are from rougher runs with fewer k-points, on the structure to which parallel spins first relaxed. With the two compared states relaxed and with the full k-points, the best other state lies 0.2 meV per Pu lower. That is so slight that parallel spins are shown by convention. In the list, the states at −0.6 and 0 are metals.", "Parallel spins gain 254 meV per Pu on leaving the crystal's symmetry, under which the electrons share a degenerate level's orbitals equally. That comes from filling some of those orbitals rather than others, together with the distortion, and mostly from the filling if the atoms hardly move.", "Spin–orbit coupling, which the search of orders leaves out, splits an f shell's levels by itself, so the real crystal may gain nothing by distorting.", "A distortion to a lower symmetry strains the crystal by up to 1.4% and shifts atoms by up to 0.07 Å, which is averaged out in the structure that is given. Before that averaging, Pu has 8 F (4 at 2.36 and 4 at 2.45 Å).", "The list is from before parallel spins gained 254 meV per Pu, so its differences hold much of that gain, and aren't couplings of the spins."]}}